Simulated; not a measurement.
{"formula": "Pd4CuIn3", "space_group": "P4/mmm", "property": "orbital make-up of the electronic states", "method": {"name": "r²SCAN, with Löwdin's projections of the states", "program": "our DFT code", "known_error": "In our tests on 61 crystals, our DFT code and VASP agreed within 0.05 eV on a centre and 1 point on a share nine times in ten, but another choice of orbitals often changes a share by 10 to 60% of itself, and typically moves a centre by 0.1 eV, or by 0.3 for an early metal's d and 0.7 for a metal's p."}, "notes": ["Our DFT code projects the states on free atoms' orbitals, made orthogonal by Löwdin's method, and our own script averages over energy, so counts and shares are approximate.", "A shell's centre is the mean energy of the middle 80% of its filled states, over all its element's atoms, and its marks are the means around their 10% and 90% points. Its count includes its share of the bonds, so a formally empty shell has one too.", "Energies are from the Fermi level, and states are counted down to −12 eV, or −17 for In 5s and In 5p. A shell may have gaps between its marks, so its centre is a mean and needn't be a level. Weight in a distant band can pull a mark far out, and the centre too.", "Densities of states are of both spins, and are converged to about 5%, except beside narrow peaks and in dips. Those at the Fermi level are averaged over about 0.1 eV, so beside a steep edge they take in its tail.", "The rest of the states lies in shells that aren't named, such as most elements' outer s, or in no orbital, as between the atoms. Most metals' empty p shells aren't projected on, so their neighbours' counts and shares take in part of that weight.", "These states are calculated without spin–orbit coupling, which would split In 5p."], "values": {"filled_shells": {"Pd 4d": {"electrons_per_atom": 9.4, "centre_eV": -3.26, "lower_mark_eV": -4.9, "upper_mark_eV": -1.6}, "Cu 3d": {"electrons_per_atom": 9.8, "centre_eV": -2.34, "lower_mark_eV": -3.9, "upper_mark_eV": -1.4}, "In 5s": {"electrons_per_atom": 1.0, "centre_eV": -6.82, "lower_mark_eV": -9.1, "upper_mark_eV": -2.5}, "In 5p": {"electrons_per_atom": 2.1, "centre_eV": -3.93, "lower_mark_eV": -7.6, "upper_mark_eV": -0.6}}, "states_at_the_fermi_level_per_eV_per_atom": 0.31, "mean_states_per_eV_per_atom_in_ranges_from_the_fermi_level": {"−1.5 to 0 eV": 0.5, "−0.3 to 0 eV": 0.34, "0 to 0.3 eV": 0.3, "0 to 1.5 eV": 0.29}, "shares_at_the_fermi_level_percent": {"In 5p": 35, "Pd 4d": 34, "In 5s": 8, "Cu 3d": 5, "the rest": 19}, "states_at_the_fermi_level_per_eV_per_atom_of_its_element": {"Pd 4d": 0.21, "Cu 3d": 0.12, "In 5s": 0.067, "In 5p": 0.29}}, "structure": {"cell": {"a": 3.227, "c": 12.555}, "sites": [["Pd", "2g", 0, 0, 0.1107], ["Pd", "2g", 0, 0, 0.3657], ["Cu", "1c", 0.5, 0.5, 0], ["In", "1d", 0.5, 0.5, 0.5], ["In", "2h", 0.5, 0.5, 0.2338]], "relaxed_in": "r²SCAN", "starting_structure": "a calculated one from the Alexandria database"}, "ground_state": {"method": "r²SCAN", "program": "our DFT code", "energy_above_hull_meV_per_atom": 38, "magnetic_order": "none"}, "notes_on_the_results": {"notes": ["Within 1.5 eV of the Fermi level the density of states, per eV and atom and averaged over about 0.1 eV, is highest (1.03) at −1.45 eV. Within 1.5 eV of the Fermi level it is lowest (0.25) at +1.40 eV."]}, "run_times": {"this_property": ["Our DFT code, r²SCAN single point with density of states (8 atoms, 363 k-points, 2,400-point k-mesh for the density of states): 15 s on 16 vCPUs (AMD EPYC)."]}}